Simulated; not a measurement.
{"formula": "Na2CrZr2S6", "space_group": "C2/m", "property": "magnetic ground state among collinear orders", "method": {"name": "r²SCAN", "program": "dft", "known_error": "On metals of V to Ni other than oxides and halides in our tests, it told rightly whether a magnet has a net moment or is an antiferromagnet in 82 of 96, made strong magnets' net moments 14% too large on average, and gave moments to 13 of 22 that have no magnetic order. Its competing phases and elements may have used any of our builds. Put on one zero, their energies agreed within 0.13 meV per atom in nine of ten, but about one magnetic run in fifty ended in another state."}, "notes": ["The moments are spins alone, and a site's is that within a sphere whose radius is about 0.4 of its atom's shortest bond.", "Moments that are too large can reverse the polarisation's sign, as they do in iron.", "In our tests r²SCAN made most magnetic metals' net moments too large, a few by over half. A weak moment can be several times too large, and even a large one may not be real.", "Without a U, r²SCAN can turn an insulating sulfide or selenide with moments into a metal, as r²SCAN did GaV₄S₈ in our tests, though most such metals had no gap in HSE06 either."], "caution": "Some of these results are doubtful; see the notes after them.", "structure": {"cell": {"a": 6.278, "b": 10.818, "c": 7.097, "beta": 107.43}, "sites": [["Na", "4g", 0, 0.1704, 0], ["Cr", "2c", 0, 0, 0.5], ["Zr", "4h", 0, 0.3339, 0.5], ["S", "4i", 0.243, 0, 0.287], ["S", "8j", 0.232, 0.1586, 0.7136]], "relaxed_in": "r²SCAN", "starting_structure": "a calculated one from the Alexandria database"}, "values": {"magnetic_order": "ferromagnetic", "kind_of_order_is_decided_in_this_method": false, "net_moment_μB_per_formula_unit": 2.05, "magnetisation_T": 0.1, "site_moments_μB": {"Cr": 2.62, "Zr": -0.18}, "spin_polarisation_at_fermi_level_percent": -44, "list_of_orders": [{"order": "spins opposed in none of the Cr–Cr pairs at 6.25 Å and all at 7.10 Å", "energy_meV_per_magnetic_atom": -3.2}, {"order": "parallel spins", "energy_meV_per_magnetic_atom": 0}, {"order": "spins opposed in 1/4 of the Cr–Cr pairs at 6.25 Å and all at 7.10 Å", "energy_meV_per_magnetic_atom": 19.1}, {"order": "spins opposed in half of the Cr–Cr pairs at 6.25 Å and none at 7.10 Å", "energy_meV_per_magnetic_atom": 21}, {"order": "spins opposed in all of the Cr–Cr pairs at 6.25 Å and none at 7.10 Å", "energy_meV_per_magnetic_atom": 26}]}, "ground_state": {"method": "r²SCAN", "program": "dft", "energy_above_hull_meV_per_atom": 22}, "notes_on_the_results": {"notes": ["By their coarse meshes of k-points, the list's energies can be several meV off.", "The polarisation is averaged over about 0.1 eV, and is negative since it favours the minority spin.", "The magnetic order is undecided, since the lowest states are too close to rank with confidence. One of them has opposed spins and no net moment, and the values are for another.", "This is the lowest state found from eight collinear starts. The list's distances and energies, per Cr, are from rougher runs with fewer k-points, on the structure relaxed from parallel spins. With the full k-points, and relaxed only where that promised a gain, the best other state lies 0.7 meV per Cr higher. The list leaves out further states, from +22 up.", "The ground state's Fermi level lies about 0.6 eV above a gap of about 1.2 eV, with 1 electron between them for every 11 atoms. The majority spin has a gap of 1.83 eV, with the Fermi level within 0.05 eV of its upper edge."]}}